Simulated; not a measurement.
{"series": "The residual resistivity of amorphous Ru–W–N with Ru:W about 4:1", "what_changes": "the share of N", "about": "These values are gathered from the members' own records, and the series may have further members that aren't given here. A pair of members is compared in the methods that have both. The methods disagree on it if two put it in opposite orders, each by more than any stated margin, and it's otherwise too close to tell if one is within that margin. Signs are counted likewise. A percentage is null where the mean size is within the margin. Agreement between methods doesn't show that they're right.", "quantities": [{"quantity": "the residual resistivity, in µΩ·cm", "methods_and_checks": ["The Kubo–Greenwood formula on plane-wave DFT in VASP, with our own extrapolation from an added scattering rate η to none, in three glasses of about 140 atoms that a learned potential quenched, with their atoms at rest after relaxations by a learned potential and then PBEsol. The cells' scatter leaves a value unsure by several per cent or more, in all the methods alike, so close members' order is unsure. We haven't tested the size of the glass's cell, or the speed of its quench. This method missed its lab check on glasses. r²SCAN (or PBEsol, for one with moments) was off by a factor of 1.5 on average, where our limit for passing is 1.35, against the measured resistivities of 14 amorphous alloys of transition metals with Si, Al or N. It was too low for 12 of them, and sevenfold too low for the richest in Si. It also put two of Ti with Si in the wrong order, among three pairs that differ only in composition. All were of two elements, only one had N, and none had Cu, Ru, Rh, Ir, B, C, O or two transition metals."], "members": [{"member": "10.0 at.% N", "r²SCAN": 115.0, "PBEsol": 112.0, "LDA": 111.0}, {"member": "25.0 at.% N", "r²SCAN": 142.0, "PBEsol": 138.0, "LDA": 137.0}, {"member": "40.0 at.% N", "r²SCAN": 205.0, "PBEsol": 194.0, "LDA": 193.0}], "agreement": {"margin": 10.0, "all methods": {"on_each_member's_sign": {"agree": 3, "disagree": 0}, "on_each_pair's_order": {"agree": 3, "disagree": 0}}, "PBEsol against r²SCAN": {"on_each_member's_sign": {"agree": 3, "disagree": 0}, "on_each_pair's_order": {"agree": 3, "disagree": 0}, "mean_difference": -6.0, "mean_absolute_difference_as_percent_of_the_mean_size": 3.9, "mean_absolute_difference_in_changes_between_members_as_percent_of_their_mean_size": 8.9}, "LDA against r²SCAN": {"on_each_member's_sign": {"agree": 3, "disagree": 0}, "on_each_pair's_order": {"agree": 3, "disagree": 0}, "mean_difference": -7.0, "mean_absolute_difference_as_percent_of_the_mean_size": 4.5, "mean_absolute_difference_in_changes_between_members_as_percent_of_their_mean_size": 8.9}}}]}